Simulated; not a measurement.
{"material": "amorphous BeSrO₂ on 4H-SiC", "family": "amorphous insulators on GaN and silicon carbide", "design": {"channel": "4H-SiC", "host": "Sr", "guest": "Be", "share": 0.5, "nitrogen": 0}, "what": "one periodic stack of amorphous BeSrO₂ and 4H-SiC(0001), with two interfaces", "formula": "Be28Sr28C120H24O68Si120", "method": "Quenched from the melt with the learned potential PET-MAD, and partly relaxed in r²SCAN with the channel's inner planes held. The barriers use this stack's line-up, HSE06 edges for the channel, and dielectric-dependent PBE0 edges for the vibrating glass. The channel is two mirrored halves, whose backs are capped with hydrogen and face each other across a gap.", "check_against_measurements": {"summary": "Barriers for holes were compared with 18 photoemission values from three groups, mostly of simple oxides on GaN. A change of insulator within one group's values was 0.63 eV off, against 1.03 eV for predicting no change, but among the metal oxides alone it was hardly better than predicting no change. Barriers for electrons failed the same check (1.6 eV off, no better than no change), and oxynitrides, the interface's own dipole and the other properties are unchecked.", "properties": {"barrier for holes": {"bar": "missed, with an error in a change of 0.63 eV, where 0.5 was allowed and predicting no change gives 1.03", "least_change_taken_as_resolved": "0.65 eV"}}, "failed": {"barrier for electrons": "an error in a change of 1.63 eV, against a bar of 0.50 and 1.60 for predicting no change"}}, "known_limit": "Against 12 measured cases on GaN and SiC, ten of this method's conduction edges were within about 0.8 eV, as often high as low. MgO's was about 3 eV too low, and that of an oxide of Al and Ti 1.5 eV too high. So a change in the barrier for electrons between insulators was no better than predicting none.", "caveats": ["By our own rule, a cell is partly crystallised if its cations' strongest Bragg peak is over half a perfect crystal's. Glassy ones have 0.15 to 0.4 of it, and some lie between.", "The hybrid's gaps of these glasses can miss those of real films by about 2 eV either way. Silica's is 9.9 eV against a measured 8.9 (Afanas'ev and Stesmans, 2000), and MgO's barriers on GaN are 2.3 eV for holes and 0.1 for electrons, against a measured 1.2 and 2.8 (Supardan and colleagues, 2019)."], "quench_ps": 14.1, "partly_crystallised": false, "strongest_bragg_peak_of_the_cations": 0.149, "barriers_ev": {"electrons": -0.284, "holes": 2.791}, "r2scan_gap_at_one_k_point_ev": 1.764, "largest_force_left_ev_angstrom": 0.134, "structure_from_learned_potential": {"lattice_angstrom": [[9.228, 5.328, 0.0], [-9.228, 5.328, 0.0], [0.0, 0.0, 47.587]], "sites_fractional": [["Si", 0.0006, 0.5014, 0.5748], ["Si", 0.1684, 0.8323, 0.575], ["Si", 0.9966, 0.0031, 0.5756], ["Si", 0.1639, 0.3349, 0.5748], ["Si", 0.3288, 0.6677, 0.5741], ["Si", 0.3288, 0.1715, 0.5772], ["Si", 0.4949, 0.5079, 0.5781], ["Si", 0.665, 0.837, 0.5757], ["Si", 0.5041, 0.0104, 0.5784], ["Si", 0.6686, 0.3374, 0.5763], ["Si", 0.8344, 0.6703, 0.5787], ["Si", 0.8312, 0.1659, 0.5746], ["C", 0.1652, 0.667, 0.5607], ["C", 0.3349, 0.0058, 0.5644], ["C", 0.1642, 0.1679, 0.5623], ["C", 0.3314, 0.502, 0.5621], ["C", 0.4979, 0.8382, 0.5638], ["C", 0.499, 0.3392, 0.565], ["C", 0.6657, 0.6686, 0.5642], ["C", 0.8311, 0.0007, 0.5615], ["C", 0.6668, 0.1704, 0.5622], ["C", 0.8335, 0.5044, 0.5633], ["C", 0.0001, 0.8358, 0.5638], ["C", 0.9974, 0.3331, 0.5622], ["Si", 0.1663, 0.6666, 0.5221], ["Si", 0.3341, 0.0015, 0.5237], ["Si", 0.1663, 0.1664, 0.5229], ["Si", 0.3334, 0.5002, 0.5227], ["Si", 0.4998, 0.8349, 0.5234], ["Si", 0.4997, 0.3347, 0.524], ["Si", 0.6665, 0.6665, 0.5238], ["Si", 0.8329, 1.0, 0.5225], ["Si", 0.6663, 0.167, 0.523], ["Si", 0.8332, 0.5011, 0.5234], ["Si", 0.9995, 0.8333, 0.5235], ["Si", 0.9994, 0.3331, 0.5227], ["C", 0.1667, 0.5, 0.5099], ["C", 0.3333, 0.8333, 0.5099], ["C", 0.1667, 1.0, 0.5099], ["C", 0.3333, 0.3333, 0.5099], ["C", 0.5, 0.6667, 0.5099], ["C", 0.5, 0.1667, 0.5099], ["C", 0.6667, 0.5, 0.5099], ["C", 0.8333, 0.8333, 0.5099], ["C", 0.6667, 1.0, 0.5099], ["C", 0.8333, 0.3333, 0.5099], ["C", 0.0, 0.6667, 0.5099], ["C", 0.0, 0.1667, 0.5099], ["Si", 0.1667, 0.5, 0.4701], ["Si", 0.3333, 0.8333, 0.4701], ["Si", 0.1667, 1.0, 0.4701], ["Si", 0.3333, 0.3333, 0.4701], ["Si", 0.5, 0.6667, 0.4701], ["Si", 0.5, 0.1667, 0.4701], ["Si", 0.6667, 0.5, 0.4701], ["Si", 0.8333, 0.8333, 0.4701], ["Si", 0.6667, 1.0, 0.4701], ["Si", 0.8333, 0.3333, 0.4701], ["Si", 0.0, 0.6667, 0.4701], ["Si", 0.0, 0.1667, 0.4701], ["C", 0.1667, 0.6667, 0.4568], ["C", 0.3333, 0.0, 0.4568], ["C", 0.1667, 0.1667, 0.4568], ["C", 0.3333, 0.5, 0.4568], ["C", 0.5, 0.8333, 0.4568], ["C", 0.5, 0.3333, 0.4568], ["C", 0.6667, 0.6667, 0.4568], ["C", 0.8333, 0.0, 0.4568], ["C", 0.6667, 0.1667, 0.4568], ["C", 0.8333, 0.5, 0.4568], ["C", 0.0, 0.8333, 0.4568], ["C", 0.0, 0.3333, 0.4568], ["Si", 0.1667, 0.6667, 0.4171], ["Si", 0.3333, 0.0, 0.4171], ["Si", 0.1667, 0.1667, 0.4171], ["Si", 0.3333, 0.5, 0.4171], ["Si", 0.5, 0.8333, 0.4171], ["Si", 0.5, 0.3333, 0.4171], ["Si", 0.6667, 0.6667, 0.4171], ["Si", 0.8333, 0.0, 0.4171], ["Si", 0.6667, 0.1667, 0.4171], ["Si", 0.8333, 0.5, 0.4171], ["Si", 0.0, 0.8333, 0.4171], ["Si", 0.0, 0.3333, 0.4171], ["C", 1.0, 0.5, 0.404], ["C", 0.1667, 0.8333, 0.404], ["C", 0.0, 0.0, 0.404], ["C", 0.1667, 0.3333, 0.404], ["C", 0.3333, 0.6667, 0.404], ["C", 0.3333, 0.1667, 0.404], ["C", 0.5, 0.5, 0.404], ["C", 0.6667, 0.8333, 0.404], ["C", 0.5, 1.0, 0.404], ["C", 0.6667, 0.3333, 0.404], ["C", 0.8333, 0.6667, 0.404], ["C", 0.8333, 0.1667, 0.404], ["Si", 1.0, 0.5, 0.3642], ["Si", 0.1667, 0.8333, 0.3642], ["Si", 0.0, 0.0, 0.3642], ["Si", 0.1667, 0.3333, 0.3642], ["Si", 0.3333, 0.6667, 0.3642], ["Si", 0.3333, 0.1667, 0.3642], ["Si", 0.5, 0.5, 0.3642], ["Si", 0.6667, 0.8333, 0.3642], ["Si", 0.5, 1.0, 0.3642], ["Si", 0.6667, 0.3333, 0.3642], ["Si", 0.8333, 0.6667, 0.3642], ["Si", 0.8333, 0.1667, 0.3642], ["C", 0.1667, 0.6667, 0.351], ["C", 0.3333, 0.0, 0.351], ["C", 0.1667, 0.1667, 0.351], ["C", 0.3333, 0.5, 0.351], ["C", 0.5, 0.8333, 0.351], ["C", 0.5, 0.3333, 0.351], ["C", 0.6667, 0.6667, 0.351], ["C", 0.8333, 0.0, 0.351], ["C", 0.6667, 0.1667, 0.351], ["C", 0.8333, 0.5, 0.351], ["C", 0.0, 0.8333, 0.351], ["C", 0.0, 0.3333, 0.351], ["H", 0.1667, 0.6667, 0.3285], ["H", 0.3333, 0.0, 0.3285], ["H", 0.1667, 0.1667, 0.3285], ["H", 0.3333, 0.5, 0.3285], ["H", 0.5, 0.8333, 0.3285], ["H", 0.5, 0.3333, 0.3285], ["H", 0.6667, 0.6667, 0.3285], ["H", 0.8333, 0.0, 0.3285], ["H", 0.6667, 0.1667, 0.3285], ["H", 0.8333, 0.5, 0.3285], ["H", 0.0, 0.8333, 0.3285], ["H", 0.0, 0.3333, 0.3285], ["Si", 0.008, 0.505, 0.0001], ["Si", 0.1647, 0.834, 0.9983], ["Si", 0.9995, 0.003, 0.0002], ["Si", 0.1659, 0.3322, 0.0114], ["Si", 0.3361, 0.6704, 0.9999], ["Si", 0.333, 0.1648, 0.0007], ["Si", 0.4915, 0.4908, 0.9986], ["Si", 0.6679, 0.8346, 0.9983], ["Si", 0.5, 0.0003, 0.9975], ["Si", 0.664, 0.3305, 0.9979], ["Si", 0.8289, 0.6625, 0.9979], ["Si", 0.836, 0.1706, 0.9979], ["C", 0.1699, 0.6715, 0.0135], ["C", 0.3328, 0.9986, 0.0126], ["C", 0.1671, 0.1651, 0.0149], ["C", 0.3326, 0.501, 0.0143], ["C", 0.5025, 0.8357, 0.0126], ["C", 0.4991, 0.331, 0.0132], ["C", 0.6618, 0.6626, 0.0116], ["C", 0.8338, 0.0025, 0.0125], ["C", 0.6673, 0.1664, 0.0119], ["C", 0.8341, 0.4986, 0.0119], ["C", 0.9967, 0.8329, 0.012], ["C", 0.9994, 0.3339, 0.0142], ["Si", 0.1674, 0.6686, 0.0527], ["Si", 0.3339, 0.9993, 0.0523], ["Si", 0.1667, 0.165, 0.0545], ["Si", 0.3347, 0.5017, 0.0541], ["Si", 0.5008, 0.8346, 0.0522], ["Si", 0.501, 0.3331, 0.0526], ["Si", 0.6661, 0.6659, 0.0518], ["Si", 0.8323, 0.9998, 0.0523], ["Si", 0.6663, 0.1661, 0.0518], ["Si", 0.8332, 0.5, 0.052], ["Si", 0.9988, 0.8325, 0.0521], ["Si", 0.9982, 0.3333, 0.0541], ["C", 0.1667, 0.5, 0.066], ["C", 0.3333, 0.8333, 0.066], ["C", 0.1667, 1.0, 0.066], ["C", 0.3333, 0.3333, 0.066], ["C", 0.5, 0.6667, 0.066], ["C", 0.5, 0.1667, 0.066], ["C", 0.6667, 0.5, 0.066], ["C", 0.8333, 0.8333, 0.066], ["C", 0.6667, 1.0, 0.066], ["C", 0.8333, 0.3333, 0.066], ["C", 0.0, 0.6667, 0.066], ["C", 0.0, 0.1667, 0.066], ["Si", 0.1667, 0.5, 0.1058], ["Si", 0.3333, 0.8333, 0.1058], ["Si", 0.1667, 1.0, 0.1058], ["Si", 0.3333, 0.3333, 0.1058], ["Si", 0.5, 0.6667, 0.1058], ["Si", 0.5, 0.1667, 0.1058], ["Si", 0.6667, 0.5, 0.1058], ["Si", 0.8333, 0.8333, 0.1058], ["Si", 0.6667, 1.0, 0.1058], ["Si", 0.8333, 0.3333, 0.1058], ["Si", 0.0, 0.6667, 0.1058], ["Si", 0.0, 0.1667, 0.1058], ["C", 0.1667, 0.6667, 0.1191], ["C", 0.3333, 0.0, 0.1191], ["C", 0.1667, 0.1667, 0.1191], ["C", 0.3333, 0.5, 0.1191], ["C", 0.5, 0.8333, 0.1191], ["C", 0.5, 0.3333, 0.1191], ["C", 0.6667, 0.6667, 0.1191], ["C", 0.8333, 0.0, 0.1191], ["C", 0.6667, 0.1667, 0.1191], ["C", 0.8333, 0.5, 0.1191], ["C", 0.0, 0.8333, 0.1191], ["C", 0.0, 0.3333, 0.1191], ["Si", 0.1667, 0.6667, 0.1587], ["Si", 0.3333, 0.0, 0.1587], ["Si", 0.1667, 0.1667, 0.1587], ["Si", 0.3333, 0.5, 0.1587], ["Si", 0.5, 0.8333, 0.1587], ["Si", 0.5, 0.3333, 0.1587], ["Si", 0.6667, 0.6667, 0.1587], ["Si", 0.8333, 0.0, 0.1587], ["Si", 0.6667, 0.1667, 0.1587], ["Si", 0.8333, 0.5, 0.1587], ["Si", 0.0, 0.8333, 0.1587], ["Si", 0.0, 0.3333, 0.1587], ["C", 1.0, 0.5, 0.1718], ["C", 0.1667, 0.8333, 0.1718], ["C", 0.0, 0.0, 0.1718], ["C", 0.1667, 0.3333, 0.1718], ["C", 0.3333, 0.6667, 0.1718], ["C", 0.3333, 0.1667, 0.1718], ["C", 0.5, 0.5, 0.1718], ["C", 0.6667, 0.8333, 0.1718], ["C", 0.5, 1.0, 0.1718], ["C", 0.6667, 0.3333, 0.1718], ["C", 0.8333, 0.6667, 0.1718], ["C", 0.8333, 0.1667, 0.1718], ["Si", 1.0, 0.5, 0.2116], ["Si", 0.1667, 0.8333, 0.2116], ["Si", 0.0, 0.0, 0.2116], ["Si", 0.1667, 0.3333, 0.2116], ["Si", 0.3333, 0.6667, 0.2116], ["Si", 0.3333, 0.1667, 0.2116], ["Si", 0.5, 0.5, 0.2116], ["Si", 0.6667, 0.8333, 0.2116], ["Si", 0.5, 1.0, 0.2116], ["Si", 0.6667, 0.3333, 0.2116], ["Si", 0.8333, 0.6667, 0.2116], ["Si", 0.8333, 0.1667, 0.2116], ["C", 0.1667, 0.6667, 0.2249], ["C", 0.3333, 0.0, 0.2249], ["C", 0.1667, 0.1667, 0.2249], ["C", 0.3333, 0.5, 0.2249], ["C", 0.5, 0.8333, 0.2249], ["C", 0.5, 0.3333, 0.2249], ["C", 0.6667, 0.6667, 0.2249], ["C", 0.8333, 0.0, 0.2249], ["C", 0.6667, 0.1667, 0.2249], ["C", 0.8333, 0.5, 0.2249], ["C", 0.0, 0.8333, 0.2249], ["C", 0.0, 0.3333, 0.2249], ["H", 0.1667, 0.6667, 0.2474], ["H", 0.3333, 0.0, 0.2474], ["H", 0.1667, 0.1667, 0.2474], ["H", 0.3333, 0.5, 0.2474], ["H", 0.5, 0.8333, 0.2474], ["H", 0.5, 0.3333, 0.2474], ["H", 0.6667, 0.6667, 0.2474], ["H", 0.8333, 0.0, 0.2474], ["H", 0.6667, 0.1667, 0.2474], ["H", 0.8333, 0.5, 0.2474], ["H", 0.0, 0.8333, 0.2474], ["H", 0.0, 0.3333, 0.2474], ["O", 0.8485, 0.2336, 0.7828], ["O", 0.2527, 0.632, 0.701], ["O", 0.8132, 0.9624, 0.6542], ["Be", 0.0268, 0.6673, 0.8135], ["Sr", 0.2385, 0.2485, 0.7708], ["Be", 0.375, 0.3741, 0.7138], ["O", 0.6661, 0.9179, 0.838], ["O", 0.5315, 0.0438, 0.6127], ["O", 0.9633, 0.5941, 0.7061], ["O", 0.4905, 0.9797, 0.8969], ["Be", 0.1799, 0.1696, 0.6805], ["O", 0.248, 0.413, 0.8718], ["O", 0.1582, 0.8331, 0.9641], ["Sr", 0.9859, 0.8464, 0.9343], ["O", 0.7357, 0.2322, 0.6551], ["Be", 0.5943, 0.5056, 0.7027], ["O", 0.1805, 0.1876, 0.9223], ["O", 0.1666, 0.3325, 0.609], ["O", 0.3419, 0.6589, 0.9664], ["O", 0.919, 0.4948, 0.812], ["O", 0.0029, 0.1023, 0.6916], ["O", 0.1429, 0.1529, 0.8216], ["O", 0.8377, 0.6726, 0.6132], ["Be", 0.5916, 0.9825, 0.7145], ["O", 0.8573, 0.1938, 0.9644], ["O", 0.0341, 0.5031, 0.967], ["O", 0.4933, 0.4589, 0.7693], ["Sr", 0.886, 0.0482, 0.8076], ["Be", 0.3856, 0.5937, 0.6272], ["Sr", 0.4048, 0.6331, 0.7598], ["Be", 0.975, 0.8107, 0.8548], ["Sr", 0.9949, 0.2669, 0.6487], ["O", 0.313, 0.1835, 0.6117], ["Sr", 0.5736, 0.118, 0.7751], ["O", 0.2221, 0.2454, 0.7187], ["Be", 0.7336, 0.849, 0.8562], ["O", 0.3751, 0.5914, 0.9069], ["O", 0.4523, 0.4644, 0.9657], ["Be", 0.822, 0.7708, 0.884], ["Sr", 0.6924, 0.0216, 0.9331], ["Sr", 0.9885, 0.5165, 0.7603], ["Sr", 0.2578, 0.0057, 0.8194], ["O", 0.8205, 0.7781, 0.8457], ["Sr", 0.3141, 0.0408, 0.7178], ["Sr", 0.4749, 0.2401, 0.6521], ["Be", 0.4242, 0.6626, 0.6961], ["Be", 0.6975, 0.1951, 0.6226], ["Be", 0.5722, 0.8113, 0.8112], ["Be", 0.1625, 0.6582, 0.6203], ["O", 0.526, 0.1866, 0.8206], ["Be", 0.1722, 0.1322, 0.9515], ["O", 0.293, 0.019, 0.7698], ["O", 0.1754, 0.808, 0.6085], ["O", 0.9121, 0.2739, 0.8387], ["Be", 0.889, 0.33, 0.8105], ["Sr", 0.4663, 0.2126, 0.9278], ["O", 0.1394, 0.6495, 0.6527], ["Be", 0.253, 0.6396, 0.6689], ["O", 0.4998, 0.3383, 0.7184], ["O", 0.97, 0.1111, 0.7497], ["O", 0.7064, 0.3521, 0.8902], ["Be", 0.055, 0.1572, 0.7213], ["O", 0.7201, 0.596, 0.7261], ["O", 0.6512, 0.3254, 0.9639], ["Be", 0.2195, 0.5073, 0.8929], ["O", 0.8201, 0.1504, 0.6096], ["O", 0.4953, 0.998, 0.9632], ["O", 0.7177, 0.0879, 0.7351], ["Be", 0.2461, 0.2709, 0.6259], ["Be", 0.3882, 0.4666, 0.8901], ["Be", 0.1932, 0.8511, 0.7644], ["O", 0.6591, 0.4837, 0.6742], ["O", 0.4066, 0.6574, 0.6583], ["Be", 0.6639, 0.4705, 0.8917], ["O", 0.8221, 0.6547, 0.9635], ["Sr", 0.7118, 0.3083, 0.7071], ["O", 0.5542, 0.8231, 0.7079], ["Sr", 0.7528, 0.8428, 0.737], ["O", 0.1027, 0.7507, 0.7881], ["Sr", 0.6018, 0.6398, 0.934], ["O", 0.5062, 0.4326, 0.8949], ["O", 0.2348, 0.2882, 0.6574], ["O", 0.0244, 0.0333, 0.9663], ["O", 0.4223, 0.6875, 0.8195], ["O", 0.1765, 0.4483, 0.7739], ["O", 0.6789, 0.8437, 0.9642], ["Sr", 0.4557, 0.7781, 0.8689], ["Sr", 0.5633, 0.9409, 0.656], ["Sr", 0.0773, 0.8898, 0.6425], ["O", 0.6755, 0.8523, 0.6099], ["Sr", 0.6397, 0.4416, 0.8053], ["O", 0.0604, 0.7461, 0.8422], ["Be", 0.8504, 0.1541, 0.7547], ["O", 0.9779, 0.0073, 0.61], ["O", 0.0202, 0.5089, 0.6087], ["Be", 0.1366, 0.6757, 0.7112], ["Sr", 0.9401, 0.5016, 0.866], ["O", 0.8808, 0.8053, 0.6892], ["O", 0.0945, 0.5167, 0.9038], ["Sr", 0.2117, 0.4433, 0.822], ["O", 0.0016, 0.8895, 0.8832], ["Be", 0.5992, 0.4397, 0.747], ["Be", 0.8587, 0.6612, 0.7057], ["Sr", 0.1896, 0.4188, 0.9477], ["Sr", 0.6696, 0.6841, 0.6483], ["O", 0.2346, 0.0623, 0.6745], ["Be", 0.8244, 0.9819, 0.6213], ["O", 0.3117, 0.657, 0.6088], ["O", 0.7926, 0.6262, 0.899], ["Sr", 0.8637, 0.5048, 0.6458], ["O", 0.1904, 0.7848, 0.7357], ["O", 0.5228, 0.0553, 0.6981], ["O", 0.4752, 0.5269, 0.6128], ["O", 0.6918, 0.373, 0.76], ["O", 0.715, 0.8352, 0.8887], ["O", 0.6465, 0.8554, 0.7824], ["Be", 0.895, 0.9518, 0.6795], ["Sr", 0.6439, 0.1467, 0.8586], ["Sr", 0.0845, 0.1515, 0.8751], ["Sr", 0.3125, 0.7992, 0.9335], ["Sr", 0.8571, 0.466, 0.9361], ["O", 0.3089, 0.1586, 0.967], ["O", 0.68, 0.3284, 0.6105], ["O", 0.453, 0.5365, 0.7062]]}, "structure_after_r2scan": {"lattice_angstrom": [[9.228, 5.328, 0.0], [-9.228, 5.328, 0.0], [0.0, 0.0, 47.587]], "sites_fractional": [["Si", 0.004, 0.5018, 0.575], ["Si", 0.1712, 0.8316, 0.5748], ["Si", 0.9969, 0.0004, 0.5758], ["Si", 0.1646, 0.3332, 0.5755], ["Si", 0.3315, 0.6665, 0.5741], ["Si", 0.3295, 0.1684, 0.5764], ["Si", 0.4957, 0.5029, 0.5773], ["Si", 0.665, 0.8335, 0.5754], ["Si", 0.504, 0.0081, 0.5774], ["Si", 0.6693, 0.3346, 0.5764], ["Si", 0.8348, 0.6667, 0.5789], ["Si", 0.8321, 0.1665, 0.5745], ["C", 0.1677, 0.6665, 0.5606], ["C", 0.3354, 0.0041, 0.5636], ["C", 0.1638, 0.1661, 0.5626], ["C", 0.3318, 0.4998, 0.5622], ["C", 0.4993, 0.8366, 0.5636], ["C", 0.5, 0.3361, 0.5646], ["C", 0.6666, 0.666, 0.5641], ["C", 0.8316, 0.9993, 0.562], ["C", 0.6671, 0.1691, 0.5619], ["C", 0.8348, 0.5021, 0.5636], ["C", 0.0011, 0.8338, 0.5641], ["C", 0.9995, 0.333, 0.5624], ["Si", 0.1667, 0.6663, 0.5221], ["Si", 0.3342, 0.0011, 0.5234], ["Si", 0.1658, 0.1662, 0.523], ["Si", 0.3331, 0.4997, 0.5228], ["Si", 0.4999, 0.8345, 0.5233], ["Si", 0.5001, 0.3341, 0.5238], ["Si", 0.6668, 0.6659, 0.5237], ["Si", 0.8331, 0.9998, 0.5227], ["Si", 0.6664, 0.1669, 0.5228], ["Si", 0.8335, 0.5006, 0.5235], ["Si", 0.9997, 0.833, 0.5237], ["Si", 0.9999, 0.3332, 0.5229], ["C", 0.1667, 0.5, 0.5099], ["C", 0.3333, 0.8333, 0.5099], ["C", 0.1667, 1.0, 0.5099], ["C", 0.3333, 0.3333, 0.5099], ["C", 0.5, 0.6667, 0.5099], ["C", 0.5, 0.1667, 0.5099], ["C", 0.6667, 0.5, 0.5099], ["C", 0.8333, 0.8333, 0.5099], ["C", 0.6667, 1.0, 0.5099], ["C", 0.8333, 0.3333, 0.5099], ["C", 0.0, 0.6667, 0.5099], ["C", 0.0, 0.1667, 0.5099], ["Si", 0.1667, 0.5, 0.4701], ["Si", 0.3333, 0.8333, 0.4701], ["Si", 0.1667, 1.0, 0.4701], ["Si", 0.3333, 0.3333, 0.4701], ["Si", 0.5, 0.6667, 0.4701], ["Si", 0.5, 0.1667, 0.4701], ["Si", 0.6667, 0.5, 0.4701], ["Si", 0.8333, 0.8333, 0.4701], ["Si", 0.6667, 1.0, 0.4701], ["Si", 0.8333, 0.3333, 0.4701], ["Si", 0.0, 0.6667, 0.4701], ["Si", 0.0, 0.1667, 0.4701], ["C", 0.1667, 0.6667, 0.4568], ["C", 0.3333, 0.0, 0.4568], ["C", 0.1667, 0.1667, 0.4568], ["C", 0.3333, 0.5, 0.4568], ["C", 0.5, 0.8333, 0.4568], ["C", 0.5, 0.3333, 0.4568], ["C", 0.6667, 0.6667, 0.4568], ["C", 0.8333, 0.0, 0.4568], ["C", 0.6667, 0.1667, 0.4568], ["C", 0.8333, 0.5, 0.4568], ["C", 0.0, 0.8333, 0.4568], ["C", 0.0, 0.3333, 0.4568], ["Si", 0.1667, 0.6667, 0.4171], ["Si", 0.3333, 0.0, 0.4171], ["Si", 0.1667, 0.1667, 0.4171], ["Si", 0.3333, 0.5, 0.4171], ["Si", 0.5, 0.8333, 0.4171], ["Si", 0.5, 0.3333, 0.4171], ["Si", 0.6667, 0.6667, 0.4171], ["Si", 0.8333, 0.0, 0.4171], ["Si", 0.6667, 0.1667, 0.4171], ["Si", 0.8333, 0.5, 0.4171], ["Si", 0.0, 0.8333, 0.4171], ["Si", 0.0, 0.3333, 0.4171], ["C", 1.0, 0.5, 0.404], ["C", 0.1667, 0.8333, 0.404], ["C", 0.0, 0.0, 0.404], ["C", 0.1667, 0.3333, 0.404], ["C", 0.3333, 0.6667, 0.404], ["C", 0.3333, 0.1667, 0.404], ["C", 0.5, 0.5, 0.404], ["C", 0.6667, 0.8333, 0.404], ["C", 0.5, 1.0, 0.404], ["C", 0.6667, 0.3333, 0.404], ["C", 0.8333, 0.6667, 0.404], ["C", 0.8333, 0.1667, 0.404], ["Si", 1.0, 0.5, 0.3642], ["Si", 0.1667, 0.8333, 0.3642], ["Si", 0.0, 0.0, 0.3642], ["Si", 0.1667, 0.3333, 0.3642], ["Si", 0.3333, 0.6667, 0.3642], ["Si", 0.3333, 0.1667, 0.3642], ["Si", 0.5, 0.5, 0.3642], ["Si", 0.6667, 0.8333, 0.3642], ["Si", 0.5, 1.0, 0.3642], ["Si", 0.6667, 0.3333, 0.3642], ["Si", 0.8333, 0.6667, 0.3642], ["Si", 0.8333, 0.1667, 0.3642], ["C", 0.1667, 0.6667, 0.351], ["C", 0.3333, 0.0, 0.351], ["C", 0.1667, 0.1667, 0.351], ["C", 0.3333, 0.5, 0.351], ["C", 0.5, 0.8333, 0.351], ["C", 0.5, 0.3333, 0.351], ["C", 0.6667, 0.6667, 0.351], ["C", 0.8333, 0.0, 0.351], ["C", 0.6667, 0.1667, 0.351], ["C", 0.8333, 0.5, 0.351], ["C", 0.0, 0.8333, 0.351], ["C", 0.0, 0.3333, 0.351], ["H", 0.1667, 0.6667, 0.3285], ["H", 0.3333, 0.0, 0.3285], ["H", 0.1667, 0.1667, 0.3285], ["H", 0.3333, 0.5, 0.3285], ["H", 0.5, 0.8333, 0.3285], ["H", 0.5, 0.3333, 0.3285], ["H", 0.6667, 0.6667, 0.3285], ["H", 0.8333, 0.0, 0.3285], ["H", 0.6667, 0.1667, 0.3285], ["H", 0.8333, 0.5, 0.3285], ["H", 0.0, 0.8333, 0.3285], ["H", 0.0, 0.3333, 0.3285], ["Si", 0.0112, 0.5054, 0.9999], ["Si", 0.1658, 0.8351, 0.9982], ["Si", 0.9991, 0.0021, 0.9998], ["Si", 0.1651, 0.3311, 0.0117], ["Si", 0.3366, 0.6702, 0.0002], ["Si", 0.3336, 0.1671, 0.0013], ["Si", 0.4925, 0.4915, 0.9997], ["Si", 0.6677, 0.8299, 0.9978], ["Si", 0.499, 0.9987, 0.9977], ["Si", 0.6621, 0.3296, 0.9983], ["Si", 0.8308, 0.6605, 0.9978], ["Si", 0.8337, 0.1696, 0.9981], ["C", 0.1709, 0.6726, 0.0134], ["C", 0.3332, 0.9995, 0.0125], ["C", 0.1659, 0.1642, 0.0149], ["C", 0.3317, 0.5003, 0.0146], ["C", 0.5037, 0.8349, 0.0124], ["C", 0.4995, 0.3315, 0.0138], ["C", 0.6638, 0.6616, 0.0118], ["C", 0.8327, 0.001, 0.0118], ["C", 0.6656, 0.1652, 0.012], ["C", 0.8354, 0.4968, 0.0116], ["C", 0.9972, 0.8325, 0.0117], ["C", 0.9986, 0.3327, 0.0141], ["Si", 0.1675, 0.6689, 0.0527], ["Si", 0.334, 0.9995, 0.0523], ["Si", 0.1664, 0.1649, 0.0546], ["Si", 0.3343, 0.5015, 0.0543], ["Si", 0.501, 0.8345, 0.0521], ["Si", 0.5011, 0.333, 0.0529], ["Si", 0.6666, 0.6656, 0.0519], ["Si", 0.832, 0.9993, 0.052], ["Si", 0.6658, 0.1656, 0.0519], ["Si", 0.8336, 0.4997, 0.0518], ["Si", 0.9987, 0.8324, 0.052], ["Si", 0.998, 0.333, 0.0541], ["C", 0.1667, 0.5, 0.066], ["C", 0.3333, 0.8333, 0.066], ["C", 0.1667, 1.0, 0.066], ["C", 0.3333, 0.3333, 0.066], ["C", 0.5, 0.6667, 0.066], ["C", 0.5, 0.1667, 0.066], ["C", 0.6667, 0.5, 0.066], ["C", 0.8333, 0.8333, 0.066], ["C", 0.6667, 1.0, 0.066], ["C", 0.8333, 0.3333, 0.066], ["C", 0.0, 0.6667, 0.066], ["C", 0.0, 0.1667, 0.066], ["Si", 0.1667, 0.5, 0.1058], ["Si", 0.3333, 0.8333, 0.1058], ["Si", 0.1667, 1.0, 0.1058], ["Si", 0.3333, 0.3333, 0.1058], ["Si", 0.5, 0.6667, 0.1058], ["Si", 0.5, 0.1667, 0.1058], ["Si", 0.6667, 0.5, 0.1058], ["Si", 0.8333, 0.8333, 0.1058], ["Si", 0.6667, 1.0, 0.1058], ["Si", 0.8333, 0.3333, 0.1058], ["Si", 0.0, 0.6667, 0.1058], ["Si", 0.0, 0.1667, 0.1058], ["C", 0.1667, 0.6667, 0.1191], ["C", 0.3333, 0.0, 0.1191], ["C", 0.1667, 0.1667, 0.1191], ["C", 0.3333, 0.5, 0.1191], ["C", 0.5, 0.8333, 0.1191], ["C", 0.5, 0.3333, 0.1191], ["C", 0.6667, 0.6667, 0.1191], ["C", 0.8333, 0.0, 0.1191], ["C", 0.6667, 0.1667, 0.1191], ["C", 0.8333, 0.5, 0.1191], ["C", 0.0, 0.8333, 0.1191], ["C", 0.0, 0.3333, 0.1191], ["Si", 0.1667, 0.6667, 0.1587], ["Si", 0.3333, 0.0, 0.1587], ["Si", 0.1667, 0.1667, 0.1587], ["Si", 0.3333, 0.5, 0.1587], ["Si", 0.5, 0.8333, 0.1587], ["Si", 0.5, 0.3333, 0.1587], ["Si", 0.6667, 0.6667, 0.1587], ["Si", 0.8333, 0.0, 0.1587], ["Si", 0.6667, 0.1667, 0.1587], ["Si", 0.8333, 0.5, 0.1587], ["Si", 0.0, 0.8333, 0.1587], ["Si", 0.0, 0.3333, 0.1587], ["C", 1.0, 0.5, 0.1718], ["C", 0.1667, 0.8333, 0.1718], ["C", 0.0, 0.0, 0.1718], ["C", 0.1667, 0.3333, 0.1718], ["C", 0.3333, 0.6667, 0.1718], ["C", 0.3333, 0.1667, 0.1718], ["C", 0.5, 0.5, 0.1718], ["C", 0.6667, 0.8333, 0.1718], ["C", 0.5, 1.0, 0.1718], ["C", 0.6667, 0.3333, 0.1718], ["C", 0.8333, 0.6667, 0.1718], ["C", 0.8333, 0.1667, 0.1718], ["Si", 1.0, 0.5, 0.2116], ["Si", 0.1667, 0.8333, 0.2116], ["Si", 0.0, 0.0, 0.2116], ["Si", 0.1667, 0.3333, 0.2116], ["Si", 0.3333, 0.6667, 0.2116], ["Si", 0.3333, 0.1667, 0.2116], ["Si", 0.5, 0.5, 0.2116], ["Si", 0.6667, 0.8333, 0.2116], ["Si", 0.5, 1.0, 0.2116], ["Si", 0.6667, 0.3333, 0.2116], ["Si", 0.8333, 0.6667, 0.2116], ["Si", 0.8333, 0.1667, 0.2116], ["C", 0.1667, 0.6667, 0.2249], ["C", 0.3333, 0.0, 0.2249], ["C", 0.1667, 0.1667, 0.2249], ["C", 0.3333, 0.5, 0.2249], ["C", 0.5, 0.8333, 0.2249], ["C", 0.5, 0.3333, 0.2249], ["C", 0.6667, 0.6667, 0.2249], ["C", 0.8333, 0.0, 0.2249], ["C", 0.6667, 0.1667, 0.2249], ["C", 0.8333, 0.5, 0.2249], ["C", 0.0, 0.8333, 0.2249], ["C", 0.0, 0.3333, 0.2249], ["H", 0.1667, 0.6667, 0.2474], ["H", 0.3333, 0.0, 0.2474], ["H", 0.1667, 0.1667, 0.2474], ["H", 0.3333, 0.5, 0.2474], ["H", 0.5, 0.8333, 0.2474], ["H", 0.5, 0.3333, 0.2474], ["H", 0.6667, 0.6667, 0.2474], ["H", 0.8333, 0.0, 0.2474], ["H", 0.6667, 0.1667, 0.2474], ["H", 0.8333, 0.5, 0.2474], ["H", 0.0, 0.8333, 0.2474], ["H", 0.0, 0.3333, 0.2474], ["O", 0.8538, 0.1779, 0.7823], ["O", 0.2376, 0.5807, 0.6998], ["O", 0.8048, 0.9216, 0.6551], ["Be", 0.0333, 0.6102, 0.8127], ["Sr", 0.243, 0.1982, 0.7718], ["Be", 0.373, 0.3205, 0.7138], ["O", 0.6757, 0.8606, 0.8384], ["O", 0.5291, 0.0385, 0.6118], ["O", 0.9427, 0.5281, 0.7016], ["O", 0.4912, 0.9216, 0.8966], ["Be", 0.1843, 0.1346, 0.6802], ["O", 0.2612, 0.3677, 0.8698], ["O", 0.1631, 0.8386, 0.9638], ["Sr", 0.9845, 0.8389, 0.9333], ["O", 0.7234, 0.2062, 0.655], ["Be", 0.5886, 0.4622, 0.7045], ["O", 0.1826, 0.117, 0.9192], ["O", 0.1689, 0.3288, 0.6101], ["O", 0.3452, 0.6588, 0.9666], ["O", 0.9359, 0.4383, 0.8116], ["O", 0.0045, 0.0519, 0.6913], ["O", 0.146, 0.0826, 0.8203], ["O", 0.8375, 0.6664, 0.6136], ["Be", 0.5914, 0.924, 0.7147], ["O", 0.8484, 0.1936, 0.9642], ["O", 0.0467, 0.5058, 0.9669], ["O", 0.4993, 0.4029, 0.7705], ["Sr", 0.8917, 0.9925, 0.8071], ["Be", 0.3795, 0.5729, 0.6262], ["Sr", 0.4244, 0.5827, 0.76], ["Be", 0.9814, 0.7539, 0.8533], ["Sr", 0.978, 0.2126, 0.6487], ["O", 0.3134, 0.1757, 0.6109], ["Sr", 0.5796, 0.0699, 0.7727], ["O", 0.2229, 0.1919, 0.7186], ["Be", 0.7404, 0.7854, 0.8554], ["O", 0.3769, 0.5292, 0.9081], ["O", 0.4527, 0.466, 0.9669], ["Be", 0.8278, 0.7046, 0.8828], ["Sr", 0.6859, 0.0052, 0.9346], ["Sr", 0.9923, 0.462, 0.7587], ["Sr", 0.2663, 0.9398, 0.8173], ["O", 0.8216, 0.708, 0.8447], ["Sr", 0.3082, 0.9799, 0.7152], ["Sr", 0.4757, 0.2216, 0.6496], ["Be", 0.4105, 0.6099, 0.6969], ["Be", 0.6947, 0.1851, 0.6218], ["Be", 0.5779, 0.7654, 0.8117], ["Be", 0.1742, 0.6629, 0.6205], ["O", 0.5357, 0.1315, 0.8193], ["Be", 0.1734, 0.1095, 0.9507], ["O", 0.3001, 0.9581, 0.7676], ["O", 0.1868, 0.8109, 0.6082], ["O", 0.9121, 0.2122, 0.8385], ["Be", 0.8925, 0.2703, 0.8102], ["Sr", 0.459, 0.173, 0.9302], ["O", 0.16, 0.6642, 0.6534], ["Be", 0.254, 0.6181, 0.6685], ["O", 0.5027, 0.2924, 0.7178], ["O", 0.9757, 0.0565, 0.7498], ["O", 0.708, 0.2871, 0.892], ["Be", 0.0576, 0.1024, 0.7213], ["O", 0.7127, 0.5489, 0.7279], ["O", 0.6444, 0.3222, 0.9643], ["Be", 0.2261, 0.4525, 0.8924], ["O", 0.821, 0.161, 0.6089], ["O", 0.4927, 0.9934, 0.9631], ["O", 0.7249, 0.0321, 0.7342], ["Be", 0.2426, 0.2559, 0.6257], ["Be", 0.3943, 0.4117, 0.8904], ["Be", 0.1871, 0.7936, 0.762], ["O", 0.677, 0.4674, 0.6772], ["O", 0.4018, 0.6254, 0.6582], ["Be", 0.6674, 0.4078, 0.8922], ["O", 0.8274, 0.6483, 0.9635], ["Sr", 0.7099, 0.2557, 0.7052], ["O", 0.5415, 0.7598, 0.7119], ["Sr", 0.7629, 0.7955, 0.7367], ["O", 0.1035, 0.6947, 0.7868], ["Sr", 0.616, 0.6101, 0.9342], ["O", 0.5121, 0.3772, 0.895], ["O", 0.2238, 0.2531, 0.6575], ["O", 0.0242, 0.0305, 0.9657], ["O", 0.4218, 0.6532, 0.8197], ["O", 0.1894, 0.4001, 0.7739], ["O", 0.6777, 0.8275, 0.9636], ["Sr", 0.4676, 0.7215, 0.8709], ["Sr", 0.5482, 0.9104, 0.6516], ["Sr", 0.0759, 0.868, 0.6427], ["O", 0.6711, 0.838, 0.61], ["Sr", 0.6492, 0.3892, 0.8053], ["O", 0.0678, 0.6888, 0.8413], ["Be", 0.8548, 0.098, 0.7544], ["O", 0.9771, 0.9978, 0.6108], ["O", 0.0314, 0.5169, 0.6088], ["Be", 0.1128, 0.6189, 0.708], ["Sr", 0.9394, 0.4469, 0.8669], ["O", 0.8694, 0.7563, 0.6881], ["O", 0.1039, 0.47, 0.9024], ["Sr", 0.2063, 0.4225, 0.8216], ["O", 0.0041, 0.8316, 0.8816], ["Be", 0.6071, 0.3931, 0.7472], ["Be", 0.8271, 0.5911, 0.7011], ["Sr", 0.2101, 0.4182, 0.9501], ["Sr", 0.6563, 0.6463, 0.6492], ["O", 0.2508, 0.0385, 0.6728], ["Be", 0.8211, 0.9305, 0.623], ["O", 0.3208, 0.657, 0.6091], ["O", 0.8007, 0.5621, 0.8975], ["Sr", 0.8724, 0.4867, 0.6458], ["O", 0.1568, 0.7262, 0.7328], ["O", 0.5234, 0.9976, 0.6986], ["O", 0.474, 0.5125, 0.6122], ["O", 0.7016, 0.3265, 0.7593], ["O", 0.7196, 0.7673, 0.8878], ["O", 0.6527, 0.8015, 0.7829], ["Be", 0.8873, 0.9044, 0.6799], ["Sr", 0.6474, 0.0883, 0.8584], ["Sr", 0.1065, 0.1025, 0.8713], ["Sr", 0.2997, 0.78, 0.9333], ["Sr", 0.8559, 0.4243, 0.9377], ["O", 0.3115, 0.1675, 0.9676], ["O", 0.6781, 0.3233, 0.6108], ["O", 0.4422, 0.4818, 0.7058]]}, "definitions": "The barrier for holes is the channel's valence edge less the insulator's, and that for electrons is the insulator's conduction edge less the channel's. By our own rule, the glass's valence edge passes over one filled level for every 20 anions, which in oxides usually puts it 0.2 to 0.7 eV under the highest, and with nitrogen can put it further. Its conduction edge passes over up to as many empty levels that are spread over fewer than ten atoms.", "run_times": ["r²SCAN and HSE06 on the channel's crystal (8 atoms): 8 s on 16 vCPUs (Intel Xeon).", "melt, quench and vibrations of the glass with PET-MAD, 6 runs (120 atoms): 1,583 to 2,752 s each on 4 vCPUs (AMD EPYC, Intel Xeon).", "r²SCAN relaxation of the glass in the DFT code, 6 runs (120 atoms): 134 to 917 s each on 16 vCPUs (Intel Xeon).", "levels of the glass in the DFT code, once with HSE06 and twice with dielectric-dependent PBE0, 6 runs (120 atoms): 312 to 503 s each on 16 vCPUs (Intel Xeon).", "melt and quench of the insulator on the channel with PET-MAD, 10 runs (292 atoms): 798 to 3,548 s each on 16 vCPUs (AMD EPYC, Intel Xeon).", "r²SCAN relaxation of the stack in the DFT code, 10 runs (388 atoms): 260 to 775 s each on 16 vCPUs (Intel Xeon)."]}